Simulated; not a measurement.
{"film": "amorphous InGaZnO₄ (cooled at 270 K/ps)", "defect": "one added H", "method": "Plane-wave PAW DFT in VASP 6.6.1, with the potentials In_d, Ga_d_GW, Zn, O and H, at 450 eV, in a periodic amorphous cell of about 72 metal atoms, made self-consistent at the one k-point (¼, ¼, ¼). Each run begins with a rough one in PBEsol, which in a charged cell gives a BRMIX warning, as it starts from neutral atoms. Every run is a single point at a structure that r²SCAN relaxed in our DFT code, in a cell that a learned potential had quenched. A defect's structure is a minimum from a search about one site. It needn't be the lowest there, nor its charge the stable one. The cell has one defect for about 100 O, and a uniform background cancels any charge. Its O are matched to the perfect film's by the least movement, which also names any vacant site, and a distance from the defect is from the nearest of that site and its H. The O K edge is the absorption of X-rays by one O's 1s electron, in the dipole approximation, as the mean of three polarisations. The cell is made self-consistent, without spin, with a whole 1s electron or half of one taken from that O and from the cell, in the meta-GGA r²SCAN or LAK. With that density held, the empty levels are found at four special k-points. A line's energy is its level, plus the cost in total energy of the whole hole in the same functional, plus one constant for each method, which puts crystalline ZnO's highest peak at 537.6 eV, the median of seven published spectra, which span 1.1 eV. Lines are Gaussians, 1 eV wide at half height, and there are no vibrations or excitations of a second electron. Everything is for 528 to 548 eV. The edge is where the cross-section first reaches 0.25 Mb, the mean energy is weighted by it, and a peak is a maximum that stands out by 3% of the highest. An initial-state shift is the depth of r²SCAN's 1s level with no hole, less the mean in the perfect cell. For that, the levels of the half of the atoms that lie furthest from the defect are aligned with the perfect cell's. The O is the hydroxyl's, or at a vacancy the one within 4 Å whose level the vacancy changes most, up or down. It's compared with the O at the same site of the perfect film. A film's spectrum would be the mean over all its O. The initial-state shifts aren't corrected for the charged defect's periodic images or background. In, Ga and Zn count as bonded to O within 2.65, 2.35 and 2.5 Å, and to H within 2.45, 2.2 and 2.25, and H to O within 1.3.", "film's_making": "The film is modelled by 8 cubic, periodic and stoichiometric cells of 168 atoms, with no surface and no hydrogen of their own. A learned potential cooled each from a melt, at 270 K/ps from 1,900 to 700 K, at no pressure. r²SCAN relaxed the cells to zero pressure, though a cube keeps a shear stress of about 1 GPa, and aged them: it put a vacancy (neutral, and +2) or a proton at each O, or a hydride beside each metal atom, relaxed, undid that and relaxed again, and kept any form that was over 0.04 eV lower with no O–O or metal–metal bond. A wider search can still find lower ones. A sputtered or ALD film isn't made so, and its structure may differ.", "known_errors": "At three sites in r²SCAN with a whole hole, a 3×3×3 mesh in place of the four k-points changed the cross-section by 1% on average, and moved the edge and peaks by at most 0.1 eV, though a faint peak can come or go. No larger cell was tried, and no second code has repeated a spectrum.", "lab_check": "Six measured peaks of crystalline β-Ga₂O₃, In₂O₃ and Mg(OH)₂ were compared with our nearest ones. On the scale that we had fixed beforehand, from the highest peaks of ZnO and MgO, r²SCAN's with a whole hole were 1.0 eV off on average, or 30% of the peaks' spacing, which misses our bar of 15%. That matched different peaks of MgO, so after seeing the spectra we set the scale here on ZnO alone. On it the miss is 0.5 eV (15%) with a whole hole in either functional, which is no fresh test. Half a hole does as well on the oxides, but gives no separate first peak in the hydroxide. The heights weren't checked, and we found no measured spectrum of a film like these or of a defect.", "series": "O K edges: added H atoms in amorphous InGaZnO₄ (cooled at 270 K/ps)", "cell": {"name": "cell 7, site 137", "atoms_with_no_defect": "In24 Ga24 Zn24 O96", "side_Å": 12.9, "film's_density_g/cm³": 5.75}, "charge": "+1", "hydrogen_is": "a hydroxyl", "atoms_within_4_Å_of_the_defect_or_described_below,_by_their_numbers_in_this_cell,_xyz_in_Å": "H 168: 0.00 0.00 0.00; O 137: -0.69 -0.67 0.16; O 141: 1.13 1.36 -1.12; Zn 65: -2.28 0.60 0.20; Zn 54: -0.34 -2.10 -1.28; Ga 42: 1.82 -0.16 -1.90; O 84: -1.15 2.17 1.01; O 135: 2.44 -1.10 -0.41; Zn 53: -0.43 2.65 -0.83; In 18: -0.92 -1.34 2.29; O 72: -1.88 1.42 -1.76; O 81: 1.29 -1.30 2.36; O 117: 0.61 -1.23 -2.69; In 15: 2.75 -0.02 1.32; O 125: 1.87 1.73 2.11; In 5: -0.07 2.07 2.72; Zn 61: 1.33 -3.05 1.41; O 107: 0.50 -3.57 -0.31; Ga 41: 2.43 2.62 -0.65; O 102: -2.91 -0.17 2.18; O 123: -0.47 0.27 3.68; O 155: -2.07 -2.90 1.49; O 138: -3.75 -0.97 -0.59; O 94: 1.19 3.81 -0.13", "about_this_form": ["The film doesn't go back once this defect is undone, so its changes include a lasting rearrangement."], "O": "atom 137", "is": "a hydroxyl's O", "neighbours_(and_how_many_O_each_metal_has)": "Zn at 2.04 Å (6 O), Zn at 2.06 Å (4 O), In at 2.24 Å (6 O); H at 0.975 Å", "from_the_defect_Å": 0.98, "in_the_perfect_film": "Zn at 1.98 Å (6 O), Zn at 2.00 Å (4 O), In at 2.17 Å (5 O), In at 2.18 Å (6 O)", "moved_from_there_Å": 0.25, "initial-state_shift_in_r²SCAN_eV": 1.06, "of_which_the_change_from_the_perfect_film_eV": 0.95, "absorption_in_the_perfect_film": {"cross-section_in_Mb_at_every_0.5_eV_from_528_eV": {"r²SCAN, whole hole": "0.00 0.00 0.00 0.00 0.00 0.01 0.04 0.10 0.23 0.41 0.59 0.78 0.91 0.97 1.08 1.08 0.95 0.92 0.91 0.84 0.73 0.58 0.50 0.50 0.53 0.53 0.50 0.45 0.42 0.42 0.39 0.34 0.30 0.29 0.32 0.36 0.37 0.34 0.33 0.32 0.30", "r²SCAN, half a hole": "0.00 0.00 0.00 0.00 0.01 0.03 0.08 0.16 0.29 0.41 0.54 0.72 0.83 0.88 1.02 1.10 1.12 1.18 1.18 1.12 0.96 0.77 0.65 0.65 0.67 0.67 0.64 0.59 0.57 0.53 0.47 0.41 0.36 0.38 0.43 0.45 0.41 0.39 0.37 0.35 0.34", "LAK, whole hole": "0.00 0.00 0.00 0.00 0.00 0.01 0.04 0.11 0.24 0.41 0.58 0.78 0.92 1.01 1.10 1.04 0.90 0.88 0.85 0.78 0.71 0.57 0.49 0.48 0.49 0.50 0.47 0.43 0.40 0.40 0.38 0.34 0.30 0.29 0.32 0.36 0.36 0.34 0.33 0.31 0.30"}, "peaks_in_eV_(and_Mb)": {"r²SCAN, whole hole": "535.2 (1.11), 540.3 (0.54), 545.8 (0.37)", "r²SCAN, half a hole": "536.8 (1.19), 545.3 (0.45)", "LAK, whole hole": "535.1 (1.10), 545.8 (0.37)"}, "edge_eV": {"r²SCAN, whole hole": 532.06, "r²SCAN, half a hole": 531.84, "LAK, whole hole": 532.03}, "mean_energy_eV": {"r²SCAN, whole hole": 538.43, "r²SCAN, half a hole": 538.68, "LAK, whole hole": 538.4}}, "absorption_with_the_defect": {"cross-section_in_Mb_at_every_0.5_eV_from_528_eV": {"r²SCAN, whole hole": "0.00 0.00 0.00 0.00 0.00 0.00 0.00 0.00 0.00 0.02 0.06 0.12 0.25 0.49 0.82 1.16 1.48 1.52 1.27 1.10 1.14 1.03 0.86 0.85 0.78 0.59 0.50 0.50 0.50 0.51 0.51 0.50 0.46 0.40 0.35 0.33 0.32 0.32 0.32 0.32 0.32", "r²SCAN, half a hole": "0.00 0.00 0.00 0.00 0.00 0.00 0.00 0.00 0.01 0.04 0.08 0.13 0.22 0.34 0.50 0.69 0.89 1.06 1.15 1.20 1.31 1.27 1.19 1.25 1.15 0.91 0.78 0.69 0.66 0.70 0.73 0.70 0.61 0.52 0.46 0.43 0.41 0.40 0.39 0.39 0.39", "LAK, whole hole": "0.00 0.00 0.00 0.00 0.00 0.00 0.00 0.00 0.00 0.02 0.06 0.12 0.25 0.49 0.83 1.19 1.50 1.52 1.25 1.05 1.08 1.03 0.84 0.81 0.79 0.61 0.49 0.47 0.46 0.48 0.49 0.47 0.45 0.41 0.36 0.33 0.31 0.31 0.32 0.32 0.32"}, "peaks_in_eV_(and_Mb)": {"r²SCAN, whole hole": "536.3 (1.55)", "r²SCAN, half a hole": "538.1 (1.32), 539.6 (1.25), 543.0 (0.73)", "LAK, whole hole": "536.2 (1.56), 538.1 (1.09)"}, "edge_eV": {"r²SCAN, whole hole": 533.99, "r²SCAN, half a hole": 534.14, "LAK, whole hole": 534.01}, "mean_energy_eV": {"r²SCAN, whole hole": 539.31, "r²SCAN, half a hole": 540.06, "LAK, whole hole": 539.28}}, "change_from_the_perfect_film_eV": {"edge": {"r²SCAN, whole hole": 1.94, "r²SCAN, half a hole": 2.3, "LAK, whole hole": 1.98}, "mean energy": {"r²SCAN, whole hole": 0.88, "r²SCAN, half a hole": 1.38, "LAK, whole hole": 0.88}}, "run_times": ["r²SCAN ground state, with core levels and field gradients, in VASP, 2 runs (168 to 169 atoms): 680 to 689 s each on 16 vCPUs (AMD EPYC).", "r²SCAN single point with a core hole, and its absorption at that density, in VASP, 2 runs (168 to 169 atoms): 1,241 to 2,285 s each on 16 vCPUs (AMD EPYC).", "r²SCAN single point with half a core hole, and its absorption at that density, in VASP, 2 runs (168 to 169 atoms): 2,031 to 2,142 s each on 16 vCPUs (AMD EPYC, Intel Xeon).", "LAK single point with a core hole, and its absorption at that density, in VASP, 2 runs (168 to 169 atoms): 1,374 to 2,209 s each on 16 vCPUs (AMD EPYC).", "LAK ground state, with core levels and field gradients, in VASP, 2 runs (168 to 169 atoms): 944 to 1,163 s each on 16 vCPUs (AMD EPYC)."]}